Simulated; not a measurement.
{"formula": "LaIn3", "space_group": "Pm-3m", "property": "Bader charges", "method": {"name": "r²SCAN, with Bader's analysis of the density", "program": "our DFT code", "known_error": "In our tests on over 100 crystals, our DFT code's and VASP's mean charges of an element differed by 0.01 e in the median, and by about 0.3 e at most, in perchlorates, where our DFT code's match a calculation with all the electrons."}, "notes": ["A Bader charge is not an oxidation state: in a salt it's usually smaller, and in an alloy it also counts how the atoms share the space.", "Our own script averages the atoms' charges, and gives any maximum of the density on a bond between two like atoms of a non-metal or metalloid to those atoms.", "Electrons between the atoms, as in an electride, count as an atom's unless the density has a maximum there.", "The remaining notes are on the crystal's structure and ground state.", "A real form can lie above another if it is made at high pressure or temperature. DFT can also misrank two forms, as r²SCAN puts rutile above anatase, and hcp Co above bcc."], "caution": "The crystal's structure or ground state is in some doubt; see the notes after the results.", "structure": {"cell": {"a": 4.767}, "sites": [["La", "1a", 0, 0, 0], ["In", "3c", 0, 0.5, 0.5]], "relaxed_in": "r²SCAN", "starting_structure": "a calculated one from the Materials Project"}, "values": {"mean_charges_e": {"La": 1.22, "In": -0.41}, "mean_basin_volumes_Å3": {"La": 23.8, "In": 28.2}}, "ground_state": {"method": "r²SCAN", "program": "our DFT code", "energy_above_hull_meV_per_atom": 10, "magnetic_order": "none"}, "notes_on_the_results": {"notes": ["The remaining notes are on the crystal's structure and ground state.", "The crystal lies 10 meV per atom above another structure of this formula, one built by analogy with a form of LaAl₃, in space group P6_3/mmc."]}, "run_times": {"this_property": ["Our DFT code, r²SCAN single point with Bader charges (4 atoms, 2,048 k-points): 5 s on 4 vCPUs (AMD EPYC)."]}}